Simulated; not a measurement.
{"formula": "Ba3Si2As4", "space_group": "C2/c", "property": "spin–orbit splittings at the band edges", "method": {"name": "r²SCAN with spin–orbit coupling", "program": "dft", "known_error": "In our tests on 11 semiconductors with no atom heavier than tellurium, r²SCAN's split-off energies were typically 5% under the measured ones (in Carrier and Wei, arXiv:cond-mat/0403409), while its gaps are usually too narrow, and its spin splittings have had only one test against measurement (Sakano et al., arXiv:1205.3005)."}, "notes": ["The bands, and so the gap, were made self-consistent with spin–orbit coupling, with no atom moved.", "The crystal has an inversion, which with time reversal keeps every level twofold, so no band's spins are split.", "Coordinates of k are in the reciprocal axes of the conventional cell."], "caution": "The crystal's structure or ground state is in some doubt; see the notes after the results.", "structure": {"cell": {"a": 9.566, "b": 17.481, "c": 7.718, "beta": 122.58}, "sites": [["Ba", "4e", 0, 0.0565, 0.25], ["Ba", "4e", 0, 0.5659, 0.25], ["Ba", "4e", 0, 0.8097, 0.25], ["Si", "8f", 0.148, 0.3186, 0.3435], ["As", "8f", 0.2394, 0.4276, 0.2545], ["As", "8f", 0.2455, 0.198, 0.2945]], "relaxed_in": "r²SCAN+rVV10", "starting_structure": "a measured one from the Crystallography Open Database"}, "values": {"r²SCAN_gap_without_the_coupling_eV": 1.02, "r²SCAN_gap_with_the_coupling_eV": 1.01, "valence_top_at": "near k = (0.33, 0, −0.46)", "conduction_bottom_at": "Γ", "valence_spin_splitting_meV": 0, "valence_spin_splitting_coefficient_α_eV_Å": 0, "conduction_spin_splitting_meV": 0, "conduction_spin_splitting_coefficient_α_eV_Å": 0}, "ground_state": {"method": "r²SCAN+rVV10", "program": "dft", "energy_above_hull_meV_per_atom": 0, "magnetic_order": "none"}, "notes_on_the_results": {"notes": ["Without the coupling, neither edge is a threefold level that lies clear of the other bands, so no split-off energy is given.", "The remaining notes are on the crystal's structure and ground state.", "At its size, the gap in r²SCAN+rVV10 is typically 20 to 40% too narrow, by our tests, and can be under half the real one."]}, "run_times": {"this_property": ["r²SCAN single point (18 atoms, 3×3×3 k-mesh): 14 s on 4 vCPUs (AMD EPYC).", "r²SCAN single point (18 atoms, 80 k-points): 10 s on 16 vCPUs (AMD EPYC).", "r²SCAN single point with band energies, 4 runs (18 atoms, 3×3×3 k-mesh): from 8 s (bands at 15 k-points) to 19 s (bands at 71 k-points) on 16 vCPUs (AMD EPYC), summing to 46 s.", "r²SCAN+SOC single point with band energies (18 atoms, 3×3×3 k-mesh, with a search for the band edges over many further k-points): 27 s on 16 vCPUs (AMD EPYC).", "Together these used 23 vCPU-minutes."]}}